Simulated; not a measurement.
{"formula": "V2OF5", "space_group": "P1", "property": "effective masses", "method": {"name": "r²SCAN+U without spin–orbit coupling or phonons, as the bare bands' conductivity masses, averaged over each edge's carriers at 300 K", "program": "The DFT code and BoltzTraP2 26.3.1"}, "notes": ["A carrier's mass is the harmonic mean over directions.", "The distance to the next band is the least at one k-point, among the states within 0.1 eV of the edge.", "The moments are held in their order, which a real crystal may have lost at 300 K. Another order, even of nearly the same energy, can halve or double a heavy mass.", "Values are capped at 50 mₑ. A heavier mass is only rough, and the interpolation's noise can make it far too light.", "These masses can depend strongly on the U, and with the same U two codes differed by a quarter in one of our tests. Real carriers in such a crystal may hop as small polarons, which are left out.", "The remaining notes are on the crystal's structure and ground state.", "In our tests on five chlorides and bromides, the gap in r²SCAN with a U was up to 1.5 eV too narrow. We have tested no fluoride, whose gap may be several eV too narrow.", "r²SCAN+U can choose the wrong magnetic order, or give one to a crystal that really has none."], "caution": "Some of these results are doubtful; see the notes after them.", "values": {"electron_mass_mₑ": 11, "electron_masses_by_direction_mₑ": {"along a": 3.7, "at 3° from b": "over 50", "normal to the ab plane": "over 50"}, "electron_density_of_states_mass_mₑ": 8.3, "effective_density_of_conduction_states_at_300_K_per_cm3": 6e+20, "distance_to_the_next_conduction_band_of_its_spin_eV": 0.15, "hole_mass_mₑ": 13, "hole_masses_by_direction_mₑ": {"at 2° from b": 5.5, "at 5° from a": 23, "normal to the ab plane": "over 50"}, "hole_density_of_states_mass_mₑ": 9.7, "effective_density_of_valence_states_at_300_K_per_cm3": 7.6e+20, "distance_to_the_next_valence_band_of_its_spin_eV": 0.01}, "structure": {"cell": {"a": 5.323, "b": 7.401, "c": 8.789, "alpha": 113.54, "beta": 106.06, "gamma": 93.08}, "sites": [["V", "1a", 0, 0, 0], ["V", "1a", 0.0102, 0.5023, 0.0043], ["V", "1a", 0.3167, 0.8489, 0.685], ["V", "1a", 0.3606, 0.3374, 0.6613], ["V", "1a", 0.639, 0.6677, 0.3219], ["V", "1a", 0.6675, 0.1733, 0.3426], ["O", "1a", 0.2179, 0.9696, 0.8549], ["O", "1a", 0.3748, 0.6216, 0.1526], ["O", "1a", 0.555, 0.3141, 0.5413], ["F", "1a", 0.0333, 0.2933, 0.4728], ["F", "1a", 0.0395, 0.2881, 0.0753], ["F", "1a", 0.1056, 0.3535, 0.8024], ["F", "1a", 0.2858, 0.0503, 0.5967], ["F", "1a", 0.2992, 0.0458, 0.2027], ["F", "1a", 0.374, 0.6226, 0.7447], ["F", "1a", 0.4488, 0.6937, 0.4855], ["F", "1a", 0.6314, 0.3825, 0.2677], ["F", "1a", 0.6273, 0.3793, 0.8752], ["F", "1a", 0.695, 0.9621, 0.8036], ["F", "1a", 0.7093, 0.9579, 0.4122], ["F", "1a", 0.7615, 0.0125, 0.1337], ["F", "1a", 0.9028, 0.6543, 0.2038], ["F", "1a", 0.9567, 0.7121, 0.9312], ["F", "1a", 0.9677, 0.7092, 0.5239]], "relaxed_in": "r²SCAN+U (U = 1 eV on V)", "starting_structure": "a calculated one from the Materials Project"}, "ground_state": {"method": "r²SCAN+U", "program": "dft", "energy_above_hull_meV_per_atom": 0, "magnetic_order": "antiferromagnetic"}, "notes_on_the_results": {"notes": ["Electrons: 3.74 mₑ along a, 290 at 3° from b and 5100 normal to the ab plane, with a harmonic mean of 11.1. Their density-of-states mass, with all bands and valleys, is 8.26 mₑ. At the edge's own wavevector, the next band of its spin lies 0.26 eV higher. Among the states within 0.1 eV of the edge, that vertical distance falls to about 0.15 eV.", "Holes: 5.52 mₑ at 2° from b, 23.3 at 5° from a and 6900 normal to the ab plane, with a harmonic mean of 13.4. Their density-of-states mass, with all bands and valleys, is 9.71 mₑ. At the edge's own wavevector, the next band of its spin lies 0.08 eV lower. Among the states within 0.1 eV of the edge, that vertical distance falls to about 0.01 eV.", "The gap of these bands, 1.17 eV, is well under HSE06's, 2.64, but HSE06 can overstate the gaps of such compounds, so either may be the nearer.", "The magnetic cell is twice as large as the crystal's primitive cell. That folds the bands, so the next band can be the same one, brought from another wavevector."], "on_the_method": {"known_error": "We have no test on magnets or on bands as narrow as its electrons' and holes', whose masses depend strongly on the functional and the U, and whose real carriers often hop as small polarons."}}, "run_times": {"this_property": ["r²SCAN+U single point with band energies, 5 runs (48 atoms, 120 k-points, spin-polarised): from 2.2 min (bands at 1 k-point) to 7.6 min (bands at 300 k-points) on 16 vCPUs, summing to 29 min.", "BoltzTraP2, band interpolation and Boltzmann transport (48 atoms, 18 bands, 310 irreducible k-points): 5 s on 4 vCPUs (AMD EPYC).", "Together these used 7.7 vCPU-hours."]}}